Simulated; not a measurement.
{"formula": "Pd5GaSb", "space_group": "P4/mmm", "property": "orbital make-up of the electronic states", "method": {"name": "r²SCAN, with Löwdin's projections of the states", "program": "our DFT code", "known_error": "In our tests on 61 crystals, our DFT code and VASP agreed within 0.05 eV on a centre and 1 point on a share nine times in ten, but another choice of orbitals often changes a share by 10 to 60% of itself, and typically moves a centre by 0.1 eV, or by 0.3 for an early metal's d and 0.7 for a metal's p."}, "notes": ["Our DFT code projects the states on free atoms' orbitals, made orthogonal by Löwdin's method, and our own script averages over energy, so counts and shares are approximate.", "A shell's centre is the mean energy of the middle 80% of its filled states, over all its element's atoms, and its marks are the means around their 10% and 90% points. Its count includes its share of the bonds, so a formally empty shell has one too.", "Energies are from the Fermi level, and states are counted down to −12 eV, or −17 for Ga 4s, Ga 4p, Sb 5s and Sb 5p. A shell may have gaps between its marks, so its centre is a mean and needn't be a level. Weight in a distant band can pull a mark far out, and the centre too.", "Densities of states are of both spins, and are converged to about 5%, except beside narrow peaks and in dips. Those at the Fermi level are averaged over about 0.1 eV, so beside a steep edge they take in its tail.", "The rest of the states lies in shells that aren't named, such as most elements' outer s, or in no orbital, as between the atoms. Most metals' empty p shells aren't projected on, so their neighbours' counts and shares take in part of that weight.", "These states are calculated without spin–orbit coupling, which would split Sb 5p."], "values": {"filled_shells": {"Pd 4d": {"electrons_per_atom": 9.3, "centre_eV": -3.11, "lower_mark_eV": -5.1, "upper_mark_eV": -1.4}, "Ga 4s": {"electrons_per_atom": 1.2, "centre_eV": -6.69, "lower_mark_eV": -8.4, "upper_mark_eV": -1.0}, "Ga 4p": {"electrons_per_atom": 2.0, "centre_eV": -4.06, "lower_mark_eV": -5.9, "upper_mark_eV": -1.4}, "Sb 5s": {"electrons_per_atom": 1.5, "centre_eV": -10.44, "lower_mark_eV": -11.3, "upper_mark_eV": -4.4}, "Sb 5p": {"electrons_per_atom": 3.3, "centre_eV": -4.14, "lower_mark_eV": -6.1, "upper_mark_eV": -0.9}}, "states_at_the_fermi_level_per_eV_per_atom": 0.15, "mean_states_per_eV_per_atom_in_ranges_from_the_fermi_level": {"−1.5 to 0 eV": 0.66, "−0.3 to 0 eV": 0.13, "0 to 0.3 eV": 0.19, "0 to 1.5 eV": 0.37}, "shares_at_the_fermi_level_percent": {"Pd 4d": 42, "Sb 5p": 25, "Ga 4p": 17, "Ga 4s": 3, "Sb 5s": 2, "the rest": 11}, "states_at_the_fermi_level_per_eV_per_atom_of_its_element": {"Pd 4d": 0.087, "Ga 4s": 0.028, "Ga 4p": 0.18, "Sb 5s": 0.02, "Sb 5p": 0.26}}, "structure": {"cell": {"a": 3.995, "c": 7.243}, "sites": [["Pd", "1a", 0, 0, 0], ["Pd", "4i", 0, 0.5, 0.2573], ["Ga", "1c", 0.5, 0.5, 0], ["Sb", "1b", 0, 0, 0.5]], "relaxed_in": "r²SCAN", "starting_structure": "a calculated one from the Open Quantum Materials Database"}, "ground_state": {"method": "r²SCAN", "program": "our DFT code", "energy_above_hull_meV_per_atom": 28, "magnetic_order": "none"}, "notes_on_the_results": {"notes": ["Within 1.5 eV of the Fermi level the density of states, per eV and atom and averaged over about 0.1 eV, is highest (1.28) at the lower end of that range. Within 1.5 eV of the Fermi level it is lowest (0.13) at −0.15 eV."]}, "run_times": {"this_property": ["Our DFT code, r²SCAN single point with density of states (7 atoms, 405 k-points, 2,601-point k-mesh for the density of states): 35 s on 4 vCPUs (AMD EPYC)."]}}